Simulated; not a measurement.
{"formula": "FePd2Se2", "space_group": "Ibam", "property": "vacancy", "of": {"defect": "Se vacancy", "charge": 0}, "method": {"name": "r²SCAN supercell, relaxed in a fixed cell", "program": "dft", "known_error": "In 25 pure metals the vacancy's energy was 0.3 eV from the measured one on average and up to 1.1 eV off; no alloy or metallic compound was checked, and of magnetic compounds only two oxides, whose O vacancies were 0.3 and 0.9 eV too high."}, "notes": ["It is in an antiferromagnetic supercell of 60 atoms that repeats every 10.0 Å.", "In the compound the chemical potential of Se is at most its element's, and wherever it is lower, the vacancy costs less by as much.", "The remaining notes are on the crystal's structure and ground state.", "r²SCAN can give a metal moments that are too large, or that the real one lacks, and can choose the wrong order."], "caution": "The crystal's structure or ground state is in some doubt; see the notes after the results.", "values": {"formation_energy_with_its_atom_put_in_its_element_eV": 1.89, "the_same_with_no_atom_moved_eV": 2.29, "element_as": "trigonal Se (space group P3_121)", "change_of_net_moment_muB": 0.7}, "structure": {"cell": {"a": 6.147, "b": 10.888, "c": 4.985}, "sites": [["Fe", "4a", 0, 0, 0.25], ["Pd", "8j", 0.1249, 0.3907, 0], ["Se", "8j", 0.2185, 0.1453, 0]], "relaxed_in": "r²SCAN", "starting_structure": "a calculated one from the Materials Project"}, "ground_state": {"method": "r²SCAN", "program": "dft", "energy_above_hull_meV_per_atom": 90, "magnetic_order": "antiferromagnetic"}, "notes_on_the_results": {"notes": ["A magnetic order or a slight distortion makes its Se atoms unlike, and this is the cheapest that was calculated.", "Relaxing moves the nearest atoms: 2 Fe by 0.03 Å inwards; 4 Pd by between 0.12 Å inwards and 0.08 Å outwards.", "A learned potential (PET-OMat) gave DFT its first guesses, and found no other low minimum by pushing the atoms around this vacancy. Also relaxed: another Se, 0.07 eV higher (its largest move is Pd's 0.38 Å).", "The remaining notes are on the crystal's structure and ground state.", "In its magnetic order, a distortion strains the crystal by up to 0.5% and shifts atoms by up to 0.06 Å, which is averaged out in the structure that is given."]}, "run_times": {"this_property": ["The learned potential PET-OMat, relaxations of a supercell with a vacancy (59 atoms, 2 defect positions): 34 s on 16 vCPUs (Intel Xeon).", "r²SCAN relaxation in a fixed cell, 4 runs (18 k-points, spin-polarised): from 1.8 min (60 atoms, 5 steps) to 8.6 min (59 atoms, 6 steps) on 16 vCPUs, summing to 25 min.", "r²SCAN single point, 6 runs (spin-polarised): from 8 s (20 atoms, 54 k-points) to 6.7 min (59 atoms, 150 k-points) on 16 vCPUs, summing to 22 min.", "Together these used 13 vCPU-hours.", "Its runs, timed or not, include those on the perfect crystal, but not any shared ones behind its element's energy."]}}